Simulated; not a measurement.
{"formula": "ZnGeAs2", "space_group": "I-42d", "property": "point defect", "of": {"defect": "C on As's site"}, "method": {"name": "HSE06 supercell at one k-point, with the atoms held where r²SCAN left them after a search in PBEsol, and corrected for its size", "program": "VASP 6.6.1, with our DFT code for the band gap and the permittivities, and pydefect 0.10.1 for the correction", "known_error": "Only two deep acceptors' levels were checked, which were 0.06 and 0.13 eV deeper than measured."}, "notes": ["Charges from +1 to −1 were calculated, in a supercell of 48 atoms whose images lie 10.6 Å apart. There, at one k-point, VASP relaxed eight defect structures with PBEsol, and then, with r²SCAN, the best at each charge that the defect held. A relaxation stops, often at its first step in the second functional, once it is predicted to gain under 4 meV more in the first or 8 meV in the second, and that gain is counted. One that runs out of steps may have up to 50 meV left. The size correction (after Kumagai and Oba) uses a static permittivity of 15.0 to 15.5 by axis.", "Only the nearest neighbours are listed, so longer bonds may be left out.", "A shallow level's depth isn't the hybrid's own, since the model takes its mass and permittivity from the study in r²SCAN."], "caution": "Some of these results are doubtful; see the notes after them.", "structure": {"cell": {"a": 5.672, "c": 11.203}, "sites": [["Zn", "4a", 0, 0, 0], ["Ge", "4b", 0, 0, 0.5], ["As", "8d", 0.2509, 0.25, 0.125]], "relaxed_in": "r²SCAN", "starting_structure": "a measured one from the Crystallography Open Database"}, "values": {"host_band_gap_eV": 1.03, "stable_charges": [0, -1], "transition_levels": [{"charges": "0/-1", "above_valence_band_eV": 0.01, "below_conduction_band_eV": 1.02, "kind": "shallow acceptor"}]}, "ground_state": {"method": "r²SCAN", "program": "our DFT code", "energy_above_hull_meV_per_atom": 0, "magnetic_order": "none"}, "notes_on_the_results": {"notes": ["VASP then ran HSE06 on two of the defect's structures and on the perfect cell, with the atoms held. Those are the states that were stable in r²SCAN or might become so, and the hybrid hasn't tested any other charge. The valence-band top is the perfect cell's highest level, moved by r²SCAN's step from its k-point to the true top, and the gap of 1.0 eV is HSE06's by our DFT code.", "As the Fermi level rises through the gap, the defect's charge goes from 0 to −1. (0/−1) is shallow: no deeper state of its hole was found, and a hydrogen-like model with a calculated band mass of 0.23 free-electron masses binds it by roughly 0.014 eV. No positive state was found to be stable in the gap.", "Counting from the valence-band top, the study from r²SCAN's energies, in the same gap, has (0/−1) shallow, about 0.014 eV from its own band's edge by a hydrogen-like model.", "At a charge of −1, it has 2 Ge at 2.00 Å and 2 Zn at 2.06 Å, where As had 2 Ge at 2.44 Å and 2 Zn at 2.45 Å.", "In HSE06 some of the charge is in a band at a charge of 0, so that state is left out.", "These further numbers aren't settled. A state at a charge of 0 isn't counted, since some of the charge is in a band. If it is counted, then by HSE06's own states, at 0 and −1, (0/−1) lies 0.01 eV above the valence-band top. The energy of so spread a hole depends on the cell. At its one k-point, the perfect crystal's highest filled level lies 0.27 eV below the valence-band top, and the hole gains up to 0.12 eV by exchange with itself.", "The remaining notes are on the crystal's structure and ground state.", "Only estimates put some other structures of this formula higher, so one may still be lower. They rest partly on a stored DFT result in our DFT code's r²SCAN+rVV10, shifted by a fit to the scale of our DFT code's r²SCAN, and partly on a structure that a learned potential relaxed, and DFT didn't.", "At its size, the gap in r²SCAN is typically 20 to 40% too narrow, by our tests, and can be under half the real one."]}, "run_times": {"this_property": ["Our DFT code, r²SCAN single point (8 atoms, 75 k-points): 9 s on 4 vCPUs (AMD EPYC).", "Our DFT code, HSE06 single point with band energies (8 atoms, 75 k-points, bands at 2 k-points): 41 s on 16 vCPUs (AMD EPYC).", "Our DFT code, r²SCAN single point with band energies (8 atoms, 5×5×5 k-mesh, bands at 4 k-points): 22 s on 4 vCPUs (AMD EPYC).", "Our DFT code, r²SCAN DFPT Γ-point phonons, permittivity and Born charges with their ground state (8 atoms, 200 k-points, 4,320-point k-mesh for the field's response in a reduced basis): 29 min on 32 vCPUs (Intel Xeon).", "pydefect, finite-size charge corrections, 8 runs: 2 to 3 s each on 4 vCPUs (AMD EPYC), summing to 18 s.", "Its runs, timed or not, include those on the perfect crystal, and the semilocal search for the defect's structures."]}}